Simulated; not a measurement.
{"formula": "Li2Al2CrSbO8", "space_group": "Cm", "property": "Mössbauer parameters", "of": {"nucleus": "121Sb"}, "method": {"name": "r²SCAN", "program": "dft", "known_error": "In our tests its isomer shifts missed 16 measured ones by 0.5 mm/s on average, and its quadrupole couplings missed 83 measured ones of various elements, three of them Sb's, by 10% in the median."}, "notes": ["The parameters are for atoms at rest. Velocities are for the γ ray of 37.13 keV. They are calculated without the U, on the structure and in the magnetic order that r²SCAN+U gave. The coupling is eQVzz, for the ground level's tabulated quadrupole moment Q of −543 mb (Stone, IAEA, INDC(NDS)-0833, 2021). A site's number counts its element's sites in the structure's order.", "The hyperfine field rests on the calculated magnetic order, leaves out its orbital and dipolar parts, and isn't given as a value. At Sb in Pd₂MnSb it was 15% too large (Phys. Rev. C 13, OSTI 7362589).", "The isomer shift is against InSb, from the density at the nucleus by a straight line that is fitted to the measured shifts of 16 sites. In our tests that line put InSb itself at +0.47 mm/s, and not at zero. How well it ranks similar crystals hasn't been tested.", "Spin–orbit coupling is left out, which can move the gradients at and beside Sb. In our tests it moved some heavy elements' by next to nothing, and Bi's in Bi₂Se₃ by over half.", "The gradients are those of the magnetic state, whose order, uneven filling of the orbitals or slight distortion can give a site a gradient or an asymmetry that the structure's symmetry forbids.", "The remaining notes are on the crystal's structure and ground state.", "In our tests on oxides, the gap in r²SCAN with a U missed measured ones by 0.5 eV on average, and was about as often too wide as too narrow.", "r²SCAN+U can choose the wrong magnetic order, or give one to a crystal that really has none."], "values": {"sites": {"Sb1": {"isomer_shift_mm_per_s": 7.52, "quadrupole_coupling_mm_per_s": 1.66, "Vzz_1e21_V_per_m2": -3.79, "asymmetry": 0.07, "Vzz_axis": "along c", "contact_hyperfine_field_T": null}, "Sb2": {"isomer_shift_mm_per_s": 7.88, "quadrupole_coupling_mm_per_s": 1.73, "Vzz_1e21_V_per_m2": -3.94, "asymmetry": 0.15, "Vzz_axis": "along c", "contact_hyperfine_field_T": null}}, "mean_isomer_shift_mm_per_s": 7.7}, "structure": {"cell": {"a": 9.923, "b": 5.726, "c": 9.446, "beta": 90.2}, "sites": [["Li", "2a", 0, 0, 0], ["Li", "2a", 0.0045, 0, 0.4954], ["Li", "2a", 0.3341, 0, 0.4135], ["Li", "2a", 0.6694, 0, 0.9189], ["Al", "2a", 0.1719, 0, 0.7236], ["Al", "2a", 0.8311, 0, 0.2243], ["Al", "4b", 0.0857, 0.2547, 0.2242], ["Cr", "4b", 0.4179, 0.2439, 0.7237], ["Sb", "2a", 0.3331, 0, 0.9994], ["Sb", "2a", 0.6694, 0, 0.494], ["O", "2a", 0.0013, 0, 0.3074], ["O", "2a", 0.0116, 0, 0.8152], ["O", "2a", 0.1643, 0, 0.1109], ["O", "2a", 0.3264, 0, 0.6184], ["O", "2a", 0.486, 0, 0.8568], ["O", "2a", 0.5185, 0, 0.3493], ["O", "2a", 0.667, 0, 0.125], ["O", "2a", 0.8404, 0, 0.6019], ["O", "4b", 0.0883, 0.2445, 0.6067], ["O", "4b", 0.2426, 0.2758, 0.3477], ["O", "4b", 0.2589, 0.2236, 0.8518], ["O", "4b", 0.4183, 0.2542, 0.1113]], "relaxed_in": "r²SCAN+U (U = 1 eV on Cr)", "starting_structure": "a calculated one from the Materials Project"}, "ground_state": {"method": "r²SCAN+U", "program": "dft", "energy_above_hull_meV_per_atom": 0, "magnetic_order": "antiferromagnetic"}, "notes_on_the_results": {"notes": ["At Sb1 the calculation gives a contact hyperfine field of zero.", "At Sb2 the calculation gives a contact hyperfine field of zero.", "By Löwdin's projections, Sb1's valence shell holds 1.00 s and 1.74 p electrons, of which the p orbital along the axis of Vzz holds 0.59 electrons, and the two across it 0.58 each on average; Sb2's valence shell holds 0.98 s and 1.75 p electrons, of which the p orbital along the axis of Vzz holds 0.59 electrons, and the two across it 0.58 each on average. These counts move charge from anions to cations, so they compare only between sites with like neighbours, and to about 0.03 electron. In our tests an imbalance of under 0.2 electron followed the gradient poorly. In a few test crystals an s electron was worth about −19 mm/s of shift, and a p electron +1."]}, "run_times": {"this_property": ["r²SCAN single point, 2 runs (56 atoms, spin-polarised): 10 s (16 k-points) and 33 s (80 k-points) on 16 vCPUs (AMD EPYC).", "r²SCAN single point with electric field gradients (56 atoms, 80 k-points, spin-polarised): 94 s on 16 vCPUs (AMD EPYC).", "r²SCAN single point (56 atoms, 80 k-points, spin-polarised): 95 s on 16 vCPUs (AMD EPYC).", "Together these used 62 vCPU-minutes."]}}